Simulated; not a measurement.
{"formula": "Rb2Na2BaF7", "space_group": "C2/m", "property": "refractive index and optical absorption", "method": {"name": "r²SCAN by independent particles, moved to HSE06's gap, without excitons, local fields, phonons or spin–orbit coupling", "program": "dft", "known_error": "We have no test on magnets, and in our tests on 54 other crystals with direct gaps over 1.2 eV, it missed the refractive index measured below the gap by 3% on average."}, "notes": ["The onsets share the error of HSE06's gap. We have no test on such magnets, and in our tests on 44 magnetic insulators of 3d metals HSE06 missed the measured gap by 0.7 eV on average.", "Coordinates of k are in the reciprocal axes of the conventional cell.", "The remaining notes are on the crystal's structure and ground state.", "Where the moments lie on non-metals, the gap in r²SCAN can be far narrower than a hybrid functional's.", "r²SCAN can choose the wrong magnetic order, or give one to a crystal that really has none."], "caution": "Some of these results are doubtful; see the notes after them.", "structure": {"cell": {"a": 23.005, "b": 4.391, "c": 4.084, "beta": 96.36}, "sites": [["Rb", "4i", 0.1855, 0, 0.2031], ["Na", "4i", 0.398, 0, 0.3607], ["Ba", "2a", 0, 0, 0], ["F", "2d", 0, 0.5, 0.5], ["F", "4i", 0.0843, 0, 0.6105], ["F", "4i", 0.3038, 0, 0.28], ["F", "4i", 0.4329, 0, 0.8762]], "relaxed_in": "r²SCAN", "starting_structure": "a calculated one from the Alexandria database"}, "values": {"refractive_index_at_long_wavelengths": 1.75, "electronic_permittivity": 3.2, "refractive_index_at_589_nm": 1.62, "refractive_index_at_589_nm_by_polarisation": {"at 19° from c": 2.49, "along b": 0.88, "at 26° from a": 1.51}, "birefringence_at_long_wavelengths": 0.779, "birefringence_at_589_nm": 1.606, "abbe_number": null, "onset_of_direct_absorption_at_1_per_μm_eV": 1.39, "onset_above_band_gap_eV": 0.0, "onset_of_direct_absorption_at_10_per_μm_eV": 1.52, "direct_absorption_at_589_nm_per_μm": 25, "efficiency_of_an_ideal_solar_cell_0.5_μm_thick_by_direct_absorption_percent": 30.3}, "ground_state": {"method": "r²SCAN", "program": "dft", "energy_above_hull_meV_per_atom": 51, "magnetic_order": "ferromagnetic", "kind_of_order_is_decided_in_this_method": false}, "notes_on_the_results": {"notes": ["Every transition is moved up by 1.14 eV, which makes the least direct gap 1.39 eV, as in HSE06. That is also its band gap.", "The transition across r²SCAN's least direct gap, at a point near k = (0, 0.5, 0.5), is forbidden or nearly so: its Kane energy 2|p|²/m is under 0.01 eV. No transition at that point up to 3.0 eV higher has a mean Kane energy of 1 eV.", "The polarisations' onsets lie close together: their spread, from where one reaches 1 per μm to where all do, is 0.03 eV.", "Up to 8 eV, the mean ε₂, smoothed by 0.1 eV, has peaks of 3.7 at 1.6 eV, 3.8 at 2.1 eV and 3.5 at 2.8 eV.", "Light of 589 nm lies above the direct gap, so the index there is the real part of a complex one, which we haven't tested and which can change fast with the wavelength. The mean index doesn't rise from 656 nm to 486, where it is 1.96 and 1.45, so it has no Abbe number.", "The mean indices, the absorption, its onsets and the efficiency are from n and k averaged over the three principal polarisations, whose permittivities are the eigenvalues of the complex tensor. The electronic permittivity is the mean of those eigenvalues in the static limit, and so needn't be the mean index squared. At 589 nm the three polarisations have indices of 0.88, 1.34 and 2.63, and coefficients 4πk/λ of 11, 1.7 and 63 per μm. The principal polarisations aren't all linear here, so their indices differ from those of linear ones, which give the birefringence. Where the polarisations differ much, a real film or powder can be far from their mean, depending on its grains' size and orientation. Strong transitions at lower photon energies push at least one polarisation's ε₁ near or below zero there. Local fields and those transitions' lifetimes would move and weaken that resonance, so the values at this wavelength are only rough.", "Sunlight (AM1.5G) offers 33.5 mA/cm² above the band gap of 1.39 eV, of which a film 500 nm thick on a mirror, with no reflection at its front, absorbs 30.2. With only the radiative loss of a perfect absorber with that gap, a film's efficiency would be 30.3%. That is as uncertain as the absorption near the edge.", "At photon energies where a polarisation has a negative ε₁ and an ε₂ under 0.05, it reflects light and hardly absorbs it, so its k counts as zero in the absorption, the onsets and the efficiency.", "The shift exceeds the gap that it corrects, so the strength of the absorption near the edge is uncertain. Where that absorption is strong, the index is uncertain too, even at long wavelengths. In a magnet one shift for all transitions is crude, and those within an ion's own shell, which colour many such crystals, are missing.", "The remaining notes are on the crystal's structure and ground state.", "The crystal's relaxation began in space group I4/mmm with 12 atoms in the primitive cell, and didn't keep that symmetry.", "The magnetic order is undecided, since the lowest states are too close to rank with confidence."]}, "run_times": {"this_property": ["HSE06 single point with band energies (12 atoms, 35 k-points, bands at 8 k-points, spin-polarised): 28 s on 16 vCPUs (Intel Xeon).", "r²SCAN single point with independent-particle optics (12 atoms, 200 k-points, 100-point k-mesh for the optics, 95 bands, k·p interpolation between the k-points, spin-polarised): 57 s on 16 vCPUs (Intel Xeon).", "r²SCAN single point with independent-particle optics (12 atoms, 200 k-points, 1 k-point for the optics, 20 empty bands, spin-polarised): 19 s on 16 vCPUs (Intel Xeon).", "Together these used 28 vCPU-minutes."]}}